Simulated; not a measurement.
{"formula": "Ge2SeS", "space_group": "P2_1/m", "property": "vacancy", "of": {"defect": "Se vacancy", "charge": 0}, "method": {"name": "r²SCAN+rVV10 supercell, relaxed in a fixed cell", "program": "dft", "known_error": "In 25 pure metals the vacancy's energy was 0.3 eV from the measured one on average and up to 1.1 eV off, and five vacancies other than O's in compounds with a gap were 0.2 to 1.1 eV too low; no alloy or metallic compound was checked, and of magnetic compounds only two oxides, whose O vacancies were 0.3 and 0.9 eV too high."}, "notes": ["It is in a supercell of 64 atoms that repeats every 11.7 Å.", "In the compound the chemical potential of Se is at most its element's, and wherever it is lower, the vacancy costs less by as much.", "Only the neutral defect was calculated, though in a crystal with a gap a charged one may cost less.", "The remaining notes are on the crystal's structure and ground state.", "The gap in r²SCAN+rVV10 is typically 20 to 30% too narrow, by our tests."], "structure": {"cell": {"a": 4.499, "b": 3.708, "c": 10.725, "beta": 90.54}, "sites": [["Ge", "2e", 0.1103, 0.25, 0.3669], ["Ge", "2e", 0.3631, 0.25, 0.8847], ["Se", "2e", 0.5082, 0.25, 0.6536], ["S", "2e", 0.9856, 0.25, 0.1462]], "relaxed_in": "r²SCAN+rVV10", "starting_structure": "an ordered model of a disordered alloy, made by putting other elements into a structure from the Materials Project or the Crystallography Open Database and relaxing it with the learned potential PET-OMat"}, "values": {"formation_energy_with_its_atom_put_in_its_element_eV": 2.35, "the_same_with_no_atom_moved_eV": 2.82, "element_as": "trigonal Se (space group P3_121)", "change_of_net_moment_muB": 0.0}, "ground_state": {"method": "r²SCAN+rVV10", "program": "dft", "energy_above_hull_meV_per_atom": 30, "magnetic_order": "none"}, "notes_on_the_results": {"notes": ["Relaxing moves the nearest atoms: 3 Ge by 0.28 to 0.47 Å inwards. The distances that shorten by 0.4 Å or more, to under 3.6 Å, are 1 Ge–Ge from 3.71 to 2.97 Å and 2 Ge–Ge from 4.06 to 3.33 Å.", "The crystal's gap in r²SCAN+rVV10 is 1.21 eV, and the vacancy leaves no level deep in it, and no free electrons or holes. Its filled levels lie in the valence band or near it, so any electrons that it frees lie that low, which doesn't rule out a deep donor.", "A learned potential (PET-OMat) gave DFT its first guess, and found no other low minimum by pushing the atoms around this vacancy. From the undistorted crystal, DFT reached the same energy."]}, "run_times": {"this_property": ["The learned potential PET-OMat, relaxations of a supercell with a vacancy (63 atoms, 1 defect position): 29 s on 16 vCPUs (Intel Xeon).", "r²SCAN+rVV10 relaxation in a fixed cell, 3 runs (9 k-points): from 51 s (64 atoms, 5 steps) to 86 s (63 atoms, 9 steps) on 16 vCPUs (AMD EPYC), summing to 3.4 min.", "r²SCAN+rVV10 single point, 6 runs (63 atoms): from 21 s (9 k-points) to 65 s (9 k-points, spin-polarised) on 16 vCPUs (AMD EPYC), summing to 5.0 min.", "r²SCAN+rVV10 single point, 2 runs (8 atoms): 9 s (72 k-points) and 11 s (96 k-points) on 4 vCPUs (AMD EPYC).", "Together these used 2.4 vCPU-hours.", "Its runs, timed or not, include those on the perfect crystal, but not any shared ones behind its element's energy."]}}